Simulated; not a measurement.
{"formula": "Na3NiH5", "space_group": "Cmcm", "property": "lattice thermal conductivity", "of": {"temperature_K": 600}, "method": {"name": "the phonons' Boltzmann equation with three-phonon, four-phonon and isotope scattering, and wave-like tunnelling between branches, on forces from r²SCAN", "program": "The DFT code, phono3py 4.13 and FourPhonon 1.3, with our own scripts for the force constants", "known_error": "In our tests near 300 K, some in PBEsol, crystals that were too anharmonic for this method or had imaginary modes came out at 0.3 to 4 times the measured value."}, "notes": ["The crystal is taken as perfectly ordered, and any mixing of its elements on one kind of site, as in a solid solution, would usually lower the conductivity, and greatly if their masses differ widely.", "An element's sites are numbered in the order in which the structure lists them.", "Wavevectors q are in the reciprocal axes of the conventional cell."], "caution": "Some of these results are doubtful; see the notes after them.", "structure": {"cell": {"a": 7.536, "b": 6.89, "c": 7.402}, "sites": [["Na", "4c", 0, 0.1723, 0.25], ["Na", "8e", 0.2919, 0, 0], ["Ni", "4c", 0, 0.7472, 0.25], ["H", "4c", 0, 0.5069, 0.25], ["H", "8f", 0, 0.2048, 0.5494], ["H", "8g", 0.2002, 0.7722, 0.25]], "relaxed_in": "r²SCAN", "starting_structure": "a calculated one from the Open Quantum Materials Database"}, "values": {"conductivity_W_per_m_K": null}, "ground_state": {"method": "r²SCAN", "program": "dft", "energy_above_hull_meV_per_atom": 9, "magnetic_order": "none"}, "notes_on_the_results": {"notes": ["The conductivity isn't settled, since in displacements as large as thermal motion's at 600 K the cubic forces are 36.2% of the harmonic ones, and we trust force constants of the lattice at rest only up to 30%. The fitted force constants give no imaginary phonon.", "Its phonons' widths are on average 59.2% of their frequencies, counting none as over 100%, where we trust this perturbation theory only up to 8%. Without four-phonon scattering, whose calculated rates are unsure once they are so high, the mean width would be 25.9%. The solution itself came to 0.99 W/(m K), as a mean over directions. That and the figures below may be far off, and count as no values. In our tests, crystals that were too anharmonic mostly came out at 0.4 to 0.9 times their measured conductivities, but CuI at 4 times. The force constants were fitted to the forces in 78 randomly displaced supercells, with Born charges found by perturbation theory with r²SCAN.", "By direction, the solution came to 1.22 W/(m K) along a, 0.61 along b and 1.14 along c.", "The heat capacity is 3.12 MJ/(m³ K). In displacements as large as classical thermal motion's, the cubic forces are 36% of the harmonic ones. The strongest bonds set that figure, which says little of a loosely held atom. Over all the modes, most of which carry little heat, the phonons' widths are on average 59.2% of their frequencies, and would be 25.9% without four-phonon scattering. Four-phonon collisions make 46% of the scattering of those that carry the heat.", "Half of the heat is carried by phonons below 60 cm⁻¹, and nine tenths below 142, in a spectrum that reaches 1905 and whose widest gap runs from 890 to 1345. Half is carried by free paths of over 1.7 nm, in modes that hold 0.55% of the heat capacity. Half is carried by phonons that are faster than 2.8 km/s, and half by those that live longer than 0.47 ps. These medians follow whichever modes still carry the heat, so more scattering can raise them. Those figures are of the mean over directions. In the worst one, half of the heat is carried by modes that hold 0.24% of the heat capacity, and the carriers' velocities have a median component that way of 2.2 km/s, and their lifetimes a median of 0.71 ps. In the best, those are 0.38%, 2.1 km/s and 0.41 ps.", "By frequency, 27% of the heat is carried below 40 cm⁻¹, and from there, in steps of 20 cm⁻¹, the shares are 23, 20, 9, 8, 3, 3, 2 and 2%, with 3% above 200. By branch, counted from the lowest at each wavevector, the first 6 carry 22, 27, 28, 3, 5 and 1%, and the other 48 together 15%.", "These are the 8 modes with the largest shares of the heat on this mesh of 350 wavevectors, each with its number of equivalent wavevectors, its frequency, speed and lifetime, and their joint share: branch 3 at q = (0, 0, 1/5), ×2, 51 cm⁻¹, 5.5 km/s, 1.6 ps, 6.0%; branch 3 at q = (0, 1/7, 1/5), ×4, 61 cm⁻¹, 5.0 km/s, 0.73 ps, 3.6%; branch 3 at q = (0, 1/7, 0), ×2, 36 cm⁻¹, 5.1 km/s, 1.6 ps, 3.4%; branch 2 at q = (0, 1/7, 1/5), ×4, 36 cm⁻¹, 3.1 km/s, 1.6 ps, 3.0%; branch 2 at q = (0, 0, 1/5), ×2, 29 cm⁻¹, 3.1 km/s, 2.4 ps, 2.9%; branch 2 at q = (0, 1/7, 0), ×2, 23 cm⁻¹, 3.2 km/s, 2.9 ps, 2.5%; branch 1 at q = (1/5, 1/7, 1/5), ×8, 42 cm⁻¹, 2.8 km/s, 0.88 ps, 2.4%; branch 1 at q = (1/5, 1/7, 0), ×4, 32 cm⁻¹, 2.8 km/s, 1.6 ps, 2.4%. The modes nearest Γ also stand for the longer waves that the mesh misses, so their shares, and those of the lowest frequencies, depend on the mesh. The four-phonon rates are sampled at random, so the lifetime and share of a mode that is scattered mostly that way can be far off.", "It would be 23% higher without four-phonon scattering, the same with one isotope of each element, and the same by relaxation times. Tunnelling between modes gives 80% of it, or 0.79 W/(m K), which is left out of the shares of the heat above. Our own correction for the longest sound waves, which phono3py's mesh samples poorly, gives 4% of the conductivity. In grains of 100 nm, whose walls scatter every phonon, it is 0.98 W/(m K), or 99% as much. That includes 0.79 W/(m K) of tunnelling, which was calculated again with the walls' scattering added to the modes' widths. Of the heat in those grains, tunnelling aside, half is carried below 61 cm⁻¹ and nine tenths below 144, and the lowest three branches carry 76%. With tunnelling, the conductivity within such a grain is 1.22 W/(m K) along a, 0.60 along b and 1.13 along c. Tunnelling isn't calculated again for the mean values without four-phonon scattering and with one isotope of each element, but is held at 0.79 W/(m K).", "By the fitted force constants, the lowest optical mode at Γ is 103 cm⁻¹, with 84% of its kinetic energy on Na (49% on Na1 and 36% on Na2) and 14% on Ni; and the lowest mode of the waves that double the cell, at the zone-boundary point q = (1, 0, 0), is 37 cm⁻¹, with 71% of its kinetic energy on Na (40% on Na2 and 31% on Na1) and 20% on Ni. Under 40 cm⁻¹ the fit can be off by tens of cm⁻¹, and can hide a weak instability. A mode can be low because its atoms are heavy, so these shares needn't show which atom is held most loosely.", "At 600 K its phonons are strongly damped. Heat then also shifts their frequencies, which is left out, and can change the value by a third or more. The widths and the four-phonon share may be too high, and the conductivity too low, since the crystal has stiff bonds, with phonons up to 1905 cm⁻¹, and where such bonds swing, as in a molecular ion, this method can overstate four-phonon scattering. Hydrogen's zero-point motion is large, and its effect on the force constants is left out. In our test, r²SCAN gave LiH 1.5 times its measured conductivity, and NaH 3 times a pressed pellet's.", "A separate calculation of its harmonic spectrum, by frozen waves, found no imaginary mode at its own wavevectors.", "The remaining notes are on the crystal's structure and ground state.", "At its size, the gap in r²SCAN is typically 20 to 40% too narrow, by our tests, and can be under half the real one."]}, "run_times": {"this_property": ["Drawing of randomly displaced supercells: 2 s on 4 vCPUs (AMD EPYC).", "r²SCAN single point, 82 runs: from 4 s (54 atoms, 12 k-points) to 22 s (90 atoms, 18 k-points) on 16 vCPUs, summing to 15 min.", "r²SCAN DFPT permittivity and Born charges with their ground state (18 atoms, 108 k-points, further k-points of its own for the field's response): 28 s on 16 vCPUs (AMD EPYC).", "phono3py and FourPhonon, phonon Boltzmann transport with three-phonon scattering and randomly sampled four-phonon processes, after a fit of force constants to given forces (18 atoms, 350 three-phonon q-points): 2.2 min on 16 vCPUs (AMD EPYC).", "Together these used 4.8 vCPU-hours."]}}